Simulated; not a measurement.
{"formula": "Ba6PtAs2N", "space_group": "P2_1/c", "property": "magnetic ground state among collinear orders", "method": {"name": "r²SCAN+rVV10", "program": "dft", "known_error": "On metals with no moment on V to Ni or in an f shell in our tests, it told rightly whether a magnet has a net moment or is an antiferromagnet in 4 of 7, gave moments to 7 of 18 that have no magnetic order, and made weak magnets' moments several times too large. Its competing phases and elements may have used any of our builds. Put on one zero, their energies agreed within 0.13 meV per atom in nine of ten, but about one magnetic run in fifty ended in another state."}, "notes": ["The values with spin–orbit coupling rest on a further run, with no atom moved and the spins started along c. All the others leave it out.", "The polarisation is averaged over about 0.1 eV."], "caution": "Some of these results are doubtful; see the notes after them.", "structure": {"cell": {"a": 7.549, "b": 8.34, "c": 13.184, "beta": 124.51}, "sites": [["Ba", "4e", 0.1418, 0.1757, 0.4406], ["Ba", "4e", 0.2727, 0.7045, 0.4403], ["Ba", "4e", 0.3894, 0.0463, 0.267], ["Pt", "2a", 0, 0, 0], ["As", "4e", 0.2119, 0.0881, 0.75], ["N", "2d", 0.5, 0, 0.5]], "relaxed_in": "r²SCAN+rVV10", "starting_structure": "a calculated one from the Alexandria database"}, "values": {"magnetic_order": "ferromagnetic", "kind_of_order_is_decided_in_this_method": false, "net_moment_μB_per_formula_unit": 1.0, "magnetisation_T": 0.034, "spin_polarisation_at_fermi_level_percent": 70, "with_spin_orbit": {"net_spin_moment_μB_per_formula_unit": 0.98}, "without_it_on_the_same_k_points": {"net_spin_moment_μB_per_formula_unit": 0.99}, "list_of_orders": [{"order": "parallel spins", "energy_meV_per_magnetic_atom": 0}, {"order": "no moments", "energy_meV_per_magnetic_atom": 8.7}]}, "ground_state": {"method": "r²SCAN+rVV10", "program": "dft", "energy_above_hull_meV_per_atom": 63}, "notes_on_the_results": {"notes": ["By their coarse meshes of k-points, the list's energies can be several meV off.", "The magnetic order is undecided, since a rougher run with opposed spins, which are slight within the atomic spheres, ended near or below parallel spins and wasn't followed up. The values are for the lowest of the other states. The moment lies between the atoms. DFT often gives a metal weak moments that the real one lacks, so this one's may not be real.", "No state is clearly lower than this one, of those found from eight collinear starts. The list's distances and energies, per Ba or As or N atom, are from rougher runs with fewer k-points, on the structure relaxed from parallel spins. With the full k-points, and relaxed only where that promised a gain, the best other state lies 8.7 meV per Ba or As or N atom higher. Most of the moment lies outside the spheres of the atoms that count as magnetic, so these energies aren't couplings between those atoms' spins. One rougher run, whose opposed spins are slight within the atomic spheres, ended 0.7 meV per Ba or As or N atom above parallel spins, and isn't counted among the other states. So parallel spins may lead by less or not at all.", "The minority spin has a gap of 1.33 eV, with the Fermi level within 0.05 eV of its upper edge.", "The ground state's bands, in r²SCAN+rVV10, touch or overlap only slightly, and that functional can close a real gap."]}}